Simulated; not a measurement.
{"formula": "Hf3MnAl3Si2", "space_group": "P-62m", "property": "magnetic ordering temperature, exchange couplings and magnons", "method": {"name": "r²SCAN linear response, with a classical Monte Carlo", "program": "The DFT code and UppASD 6.0.2"}, "notes": ["The spins are turned slightly, with all the electrons free to relax, and the energy is mapped on E = −Σ J e·e over pairs of unit vectors, so a positive J favours parallel spins.", "The model leaves out anisotropy, which can hold a collinear order against a small gain.", "The Curie–Weiss temperature is much rougher than an ordering temperature, and can have the wrong sign where couplings compete.", "A coupling's neighbours are the number of such pairs that an atom of its first site has, on average.", "The values leave out spin–orbit coupling.", "The remaining notes are on the crystal's structure and ground state.", "r²SCAN can give a metal moments that are too large, or that the real one lacks, and can choose the wrong order."], "caution": "Some of these results are doubtful; see the notes after them.", "structure": {"cell": {"a": 6.539, "c": 3.947}, "sites": [["Hf", "3f", 0.4144, 0, 0], ["Mn", "1a", 0, 0, 0], ["Al", "3g", 0.7638, 0, 0.5], ["Si", "2d", "1/3", "2/3", 0.5]], "relaxed_in": "r²SCAN", "starting_structure": "a calculated one from the Alexandria database"}, "values": {"neel_temperature_K": null, "mean_field_temperature_K": null, "curie_weiss_temperature_K": -301, "model_keeps_the_order": false, "magnon_bandwidth_meV": null, "mean_spins_with_what_they_induce_μB": {"Mn": 1.06}, "chief_couplings": [{"pair": "Mn–Mn", "distance_Å": 3.95, "neighbours": 2, "spins": "opposed", "J_meV": -32.7}, {"pair": "Mn–Mn", "distance_Å": 6.54, "neighbours": 6, "spins": "67% opposed", "J_meV": -6.3}, {"pair": "Mn–Mn", "distance_Å": 7.64, "neighbours": 8, "spins": "parallel", "J_meV": 1.8}, {"pair": "Mn–Mn", "distance_Å": 7.64, "neighbours": 4, "spins": "opposed", "J_meV": 1.1}, {"pair": "Mn–Mn", "distance_Å": 10.25, "neighbours": 4, "spins": "parallel", "J_meV": -1.4}, {"pair": "Mn–Mn", "distance_Å": 10.25, "neighbours": 8, "spins": "opposed", "J_meV": -0.6}]}, "ground_state": {"method": "r²SCAN", "program": "dft", "energy_above_hull_meV_per_atom": 94, "magnetic_order": "antiferromagnetic"}, "notes_on_the_results": {"notes": ["With all its spins parallel, the crystal lies 39 meV per spin above this order in r²SCAN, which is far less than in the model. So its spins don't follow the model, and none of these values can be relied on.", "In this calculation it is a metal. The moment on Hf (0.13 μB) counts as induced, and not as a spin. Induced moments are by Hirshfeld's partitioning.", "All of one atom's couplings add up to: Mn +97.4 meV. In such a sum each counts as positive where it favours this order. The model fades them out between 12 and 24 Å, and each sum is of the faded ones, though the chief couplings are given whole. In the model, parallel spins lie 88 meV per spin above this order, with the structure held.", "Cooled in UppASD, the model ends in a spiral or canted state, 2.8 meV per spin below this order. That gain is 5.5% of the cooled state's energy. In that state the Mn–Mn pairs at 6.54 Å that are parallel in this order have a mean cosine of −0.50, and the Mn–Mn pairs at 6.54 Å that are opposed in this order have a mean cosine of −0.50.", "In a classical Monte Carlo (UppASD) the cooled state orders at 218 K, against 399 K in mean field. Since that state isn't the collinear order that was calculated, neither of its temperatures is given as a value. Couplings from small turns may not hold so far from the calculated order, so they suggest only that turning some spins would lower it. Moments this small change their size as they turn, which the model leaves out, so the temperatures may be wrong by a factor of two or more.", "The response is on a k-mesh of 384 points, with a smearing of 0.1 eV.", "A metal's distant couplings converge slowly. In our test on 142 metals of up to 16 atoms, by the force theorem, a k-mesh 1.5 times as fine, with the couplings faded out by 36 Å, changed the mean-field temperature by a median 1%. It changed those stiffnesses and magnon speeds that we would give as values by a median 3%, and one in ten by over 14%, and it reversed the order's stability against small turns in 9 of the metals.", "The remaining notes are on the crystal's structure and ground state.", "Spin–orbit coupling takes the ground state's density of states at the Fermi level from 0.39 to 0.48 per eV per atom."]}, "run_times": {"this_property": ["r²SCAN single point (18 atoms, 48 k-points, spin-polarised, light settings): 21 s on 4 vCPUs (AMD EPYC).", "r²SCAN single point with exchange couplings (18 atoms, 384 k-points, spin-polarised): 20 min on 16 vCPUs (Intel Xeon).", "UppASD, classical Heisenberg Monte Carlo temperature scan with the model's ground state (2 spins and 422 couplings per cell, supercells of some thousands of spins): 9.0 min on 2 vCPUs (AMD EPYC).", "Together these used 5.7 vCPU-hours."]}}